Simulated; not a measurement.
{"formula": "La3Ni4Cu2", "space_group": "C2/m", "property": "relaxed structure and formation energy", "method": {"name": "r²SCAN", "program": "dft", "known_error": "On alloys and other crystals with few anions or none in our tests, it missed measured formation enthalpies by 0.05 eV per atom and volumes by 1.5% on average. Its competing phases and elements may have used any of our builds. Put on one zero, their energies agreed within 0.13 meV per atom in nine of ten, but about one magnetic run in fifty ended in another state."}, "notes": ["A learned potential took the relaxation's first steps, and DFT finished it. No distortion of lower symmetry was looked for, except any that an order of spins or orbitals brings, so the crystal may be unstable against one.", "The hull is built from a list of measured and predicted phases of these elements, in the same method. Most of those were relaxed by a learned potential and then loosely by DFT, which in a few left the potential's cell as it was.", "In our tests the cohesive energies of 22 transition metals missed by 0.4 eV per atom on average, and a compound carries its elements' errors in proportion.", "The states at the Fermi level are averaged over about 0.1 eV.", "A label such as La1 counts that element's sites, in the structure's order.", "The formation energy is relative to double hcp La, ferromagnetic fcc Ni and fcc Cu."], "caution": "Some of these results are doubtful; see the notes after them.", "structure": {"cell": {"a": 9.716, "b": 4.238, "c": 8.276, "beta": 100.3}, "sites": [["La", "2a", 0, 0, 0], ["La", "4i", 0.3787, 0, 0.6214], ["Ni", "4i", 0.09, 0, 0.64], ["Ni", "4i", 0.2541, 0, 0.9166], ["Cu", "4i", 0.3173, 0, 0.217]], "relaxed_in": "r²SCAN", "before_relaxation": {"source": "a guess, made by putting other elements into another crystal's structure, and relaxing or resizing it with learned potentials", "space_group": "C2/m", "cell": {"a": 9.78, "b": 4.213, "c": 8.201, "beta": 98.72}, "sites": [["La", "2a", 0, 0, 0], ["La", "4i", 0.3778, 0, 0.6214], ["Ni", "4i", 0.0879, 0, 0.6416], ["Ni", "4i", 0.2522, 0, 0.915], ["Cu", "4i", 0.3206, 0, 0.2152]]}}, "values": {"formation_energy_eV_per_atom": -0.241, "energy_above_hull_meV_per_atom": 8, "cohesive_energy_eV_per_atom": 4.48, "band_gap_eV": 0.0, "states_at_fermi_level_per_eV_per_atom": 0.75, "unenhanced_sommerfeld_coefficient_mJ_per_K2_per_mol_of_atoms": 1.76, "density_g_per_cm3": 7.71, "volume_Å3_per_atom": 18.63, "magnetic_order": "none", "dimensions_of_bonding": 3, "is_polar": false, "nearest_neighbours_Å": {"Ni–Cu": 2.43, "La–Ni": 2.68}, "neighbours": {"La1": "8 Ni (2 at 2.68, 4 at 3.18 and 2 at 3.25 Å, the nearest two 180° apart), 6 Cu (2 at 3.28 and 4 at 3.47 Å) and 4 La at 3.79 Å", "La2": "6 Ni at 2.84 to 3.08 Å, 4 Cu (1 at 3.02 and 3 at 3.29 Å) and 5 La (1 at 3.36, 2 at 3.60 and 2 at 3.79 Å)", "Ni1": "2 Cu at 2.51 Å, 2 Ni at 2.55 and 2.64 Å and 6 La at 2.84 to 3.25 Å", "Ni2": "3 Cu (2 at 2.43 and 1 at 2.45 Å), 3 Ni (2 at 2.54 and 1 at 2.55 Å) and 4 La (1 at 2.68, 1 at 2.91 and 2 at 3.18 Å)", "Cu": "5 Ni (2 at 2.43, 1 at 2.45 and 2 at 2.51 Å) and 7 La at 3.02 to 3.47 Å [distorted icosahedron]"}, "lowest_mixture_of_other_formulas": [{"formula": "La7Ni16", "space_group": "I-42m", "share_of_atoms": 0.568, "formation_energy_eV_per_atom": -0.278, "structure_is_from": "the Materials Project"}, {"formula": "LaCu2", "space_group": "P6/mmm", "share_of_atoms": 0.333, "formation_energy_eV_per_atom": -0.195, "structure_is_from": "the Materials Project"}, {"formula": "LaNi", "space_group": "Cmcm", "share_of_atoms": 0.099, "formation_energy_eV_per_atom": -0.264, "structure_is_from": "the Materials Project"}], "energy_above_that_mixture_meV_per_atom": 8}, "notes_on_the_results": {"notes": ["Learned potentials relaxed some other structures of this formula and put them higher, and DFT didn't calculate them, so one may still be lower.", "The relaxed crystal is itself among the listed phases, one built by analogy with a form of La₃Ni₄Zn₂.", "No lower state came from starting with parallel or opposed spins."]}, "run_times": {"relaxation_and_ground_state": ["The learned potential PET-OMat, first guess at the structure, which DFT may not use (9 atoms): 11 s on 4 vCPUs (Intel Xeon).", "r²SCAN single point, 2 runs (9 atoms): 16 s (200 k-points, light settings) and 18 s (60 k-points, spin-polarised) on 4 vCPUs (AMD EPYC).", "r²SCAN single point, 9 runs: from 9 s (9 atoms, 200 k-points, spin-polarised, light settings) to 25 s (18 atoms, 100 k-points, spin-polarised, light settings) on 16 vCPUs (AMD EPYC), summing to 2.1 min.", "r²SCAN relaxation (9 atoms, 240 k-points, 6 steps): 21 s on 16 vCPUs (AMD EPYC).", "r²SCAN single point with band energies (9 atoms, 288 k-points, bands at 369 k-points): 19 s on 16 vCPUs (AMD EPYC).", "Together these used 47 vCPU-minutes."]}}